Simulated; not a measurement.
{"formula": "FrTlCl3", "space_group": "R-3", "property": "refractive index and optical absorption", "method": {"name": "r²SCAN+rVV10 by independent particles, moved to HSE06's gap, without excitons, local fields, phonons or spin–orbit coupling", "program": "dft", "known_error": "In our tests on 54 crystals with direct gaps over 1.2 eV, it missed the refractive index measured below the gap by 3% on average, while Abbe numbers were about a quarter too high, and absorption near the edge was often only half the measured."}, "notes": ["The onsets share the error of HSE06's gap. In our tests on 150 semiconductors to which it gave 1 to 4 eV, HSE06 missed the measured gap by 0.3 eV on average, and was up to about 1 eV too narrow in ionic ones.", "Coordinates of k are in the reciprocal axes of the conventional cell.", "The remaining notes are on the crystal's structure and ground state.", "Nearly all the compounds of Fr from which the hull is built are copies of like elements' compounds, so a missing competing phase is likelier than usual.", "The gap of a halide in r²SCAN+rVV10 is typically 25 to 35% too narrow, by our tests."], "structure": {"cell": {"a": 7.874, "c": 19.019}, "sites": [["Fr", "6c", 0, 0, 0.25], ["Tl", "3a", 0, 0, 0], ["Tl", "3b", 0, 0, 0.5], ["Cl", "18f", 0.0228, 0.4871, 0.7454]], "relaxed_in": "r²SCAN+rVV10", "starting_structure": "a guess, made by putting other elements into another crystal's structure, with its cell estimated from like compounds, by learned potentials and a fit to DFT's volumes"}, "values": {"refractive_index_at_long_wavelengths": 2.06, "electronic_permittivity": 4.25, "refractive_index_at_589_nm": 2.79, "refractive_index_at_589_nm_by_polarisation": {"across c": 2.83, "along c": 2.72}, "birefringence_at_long_wavelengths": 0.015, "birefringence_at_589_nm": 0.105, "abbe_number": null, "onset_of_direct_absorption_at_1_per_μm_eV": 2.24, "onset_above_band_gap_eV": 0.64, "onset_of_direct_absorption_at_10_per_μm_eV": 2.24, "direct_absorption_at_589_nm_per_μm": 0, "efficiency_of_an_ideal_solar_cell_0.5_μm_thick_by_direct_absorption_percent": 11.6}, "ground_state": {"method": "r²SCAN+rVV10", "program": "dft", "energy_above_hull_meV_per_atom": 5, "magnetic_order": "none"}, "notes_on_the_results": {"notes": ["Every transition is moved up by 0.50 eV, which makes the least direct gap 2.24 eV, as in HSE06. The band gap in HSE06 is 1.60 eV, and without phonons nothing is absorbed between the two.", "The transition across r²SCAN+rVV10's least direct gap, at a point near k = (0.3, 0.41, 0.44), is allowed: its Kane energy 2|p|²/m is 1.03 eV, as a mean over polarisations (1.5 across c and 0.01 along c).", "Up to 9 eV, the mean ε₂, smoothed by 0.1 eV, has peaks of 7.8 at 2.4 eV, 1.9 at 4.1 eV, 3.2 at 5.9 eV and 2.8 at 7.2 eV.", "The mean index doesn't rise from 656 nm to 486, where it is 2.43 and 1.39, so it has no Abbe number.", "Sunlight (AM1.5G) offers 25.3 mA/cm² above the band gap of 1.60 eV, of which a film 500 nm thick on a mirror, with no reflection at its front, absorbs 9.9 by direct transitions. With only the radiative loss of a perfect absorber with that gap, a film's efficiency would be 11.6%. With so indirect a gap a real film also absorbs with a phonon's help, as silicon does, and could be far more efficient."]}, "run_times": {"this_property": ["HSE06 single point with band energies (10 atoms, 50 k-points, bands at 3 k-points): 25 s on 32 vCPUs (Intel Xeon).", "r²SCAN+rVV10 single point with independent-particle optics, 2 runs (10 atoms, 4×4×4 k-mesh): 44 s (1 k-point for the optics, 21 empty bands) and 8.1 min (59 empty bands, k·p interpolation between the k-points) on 4 vCPUs (Intel Xeon).", "Together these used 49 vCPU-minutes."]}}